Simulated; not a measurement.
{"formula": "VRh2Zn", "space_group": "P4/mmm", "property": "relaxed structure and formation energy", "method": {"name": "r²SCAN", "program": "dft", "known_error": "On magnetic metals in our tests, it missed measured formation enthalpies by 0.08 eV per atom and volumes by 2% on average. Its competing phases and elements may have used any of our builds. Put on one zero, their energies agreed within 0.13 meV per atom in nine of ten, but about one magnetic run in fifty ended in another state."}, "notes": ["A learned potential took the relaxation's first steps, and DFT finished it. No distortion of lower symmetry was looked for, except any that an order of spins or orbitals brings, so the crystal may be unstable against one.", "The hull is built from a list of measured and predicted phases of these elements, in the same method. Most of those were relaxed by a learned potential and then loosely by DFT, which in a few left the potential's cell as it was.", "In our tests the cohesive energies of 22 transition metals missed by 0.4 eV per atom on average, and a compound carries its elements' errors in proportion.", "The states at the Fermi level are averaged over about 0.1 eV.", "The formation energy is relative to bcc V, fcc Rh and hcp Zn.", "r²SCAN can give a metal moments that are too large, or that the real one lacks, and can choose the wrong order."], "caution": "Some of these results are doubtful; see the notes after them.", "structure": {"cell": {"a": 4.121, "c": 3.175}, "sites": [["V", "1a", 0, 0, 0], ["Rh", "2e", 0, 0.5, 0.5], ["Zn", "1c", 0.5, 0.5, 0]], "relaxed_in": "r²SCAN", "before_relaxation": {"source": "a calculated one from the Open Quantum Materials Database", "space_group": "P4/mmm", "cell": {"a": 4.167, "c": 3.167}, "sites": [["V", "1a", 0, 0, 0], ["Rh", "2e", 0, 0.5, 0.5], ["Zn", "1c", 0.5, 0.5, 0]]}}, "values": {"formation_energy_eV_per_atom": -0.449, "energy_above_hull_meV_per_atom": 60, "cohesive_energy_eV_per_atom": 4.71, "band_gap_eV": 0.0, "states_at_fermi_level_per_eV_per_atom": 0.53, "unenhanced_sommerfeld_coefficient_mJ_per_K2_per_mol_of_atoms": 1.25, "density_g_per_cm3": 9.92, "volume_Å3_per_atom": 13.48, "magnetic_order": "ferromagnetic", "kind_of_order_is_decided_in_this_method": false, "net_moment_μB_per_formula_unit": 1.04, "dimensions_of_bonding": 3, "is_polar": false, "nearest_neighbours_Å": {"Rh–Zn": 2.6, "V–Rh": 2.6}, "neighbours": {"V": "8 Rh at 2.60 Å, 4 Zn at 2.91 Å and 2 V at 3.18 Å", "Rh": "4 V at 2.60 Å, 4 Zn at 2.60 Å and 4 Rh at 2.91 Å", "Zn": "8 Rh at 2.60 Å and 4 V at 2.91 Å"}, "shortest_distances_of_other_pairs_Å": {"Zn–Zn": 3.18}, "lowest_mixture_of_other_formulas": [{"formula": "VRh3Zn2", "space_group": "Cmmm", "share_of_atoms": 0.75, "formation_energy_eV_per_atom": -0.531, "structure_is_by_analogy": true}, {"formula": "VRh", "space_group": "Cmmm", "share_of_atoms": 0.25, "formation_energy_eV_per_atom": -0.442, "structure_is_from": "the Materials Project"}], "energy_above_that_mixture_meV_per_atom": 60}, "notes_on_the_results": {"notes": ["Another structure of this formula, one from Alexandria in space group P4/mmm too but with its atoms arranged differently, lies 40 meV per atom below the crystal. That structure has a formation energy of −0.489 eV per atom and 13.5 Å³ per atom, and is listed with 4 atoms in its primitive cell. On its own mesh of k-points, that structure's gap is zero in r²SCAN.", "The magnetic order is undecided, since the lowest states are too close to rank with confidence."]}, "run_times": {"relaxation_and_ground_state": ["The learned potential PET-OMat, first guess at the structure, which DFT may not use (4 atoms): 11 s on 4 vCPUs (Intel Xeon).", "r²SCAN single point, 12 runs: from 8 s (4 atoms, 160 k-points, spin-polarised) to 36 s (16 atoms, 144 k-points, spin-polarised, light settings) on 4 vCPUs (Intel Xeon), summing to 3.7 min.", "r²SCAN single point, 4 runs (spin-polarised): from 7 s (8 atoms, 792 k-points) to 22 s (8 atoms, 1,944 k-points) on 16 vCPUs, summing to 51 s.", "r²SCAN relaxation, 2 runs (4 atoms, spin-polarised): 27 s (686 k-points, 5 steps) and 29 s (648 k-points, 7 steps) on 4 vCPUs (Intel Xeon).", "r²SCAN relaxation, 4 runs (spin-polarised): from 14 s (8 atoms, 378 k-points, 5 steps) to 30 s (8 atoms, 792 k-points, 5 steps) on 16 vCPUs (Intel Xeon), summing to 90 s.", "r²SCAN single point with band energies (4 atoms, 3,888 k-points, bands at 354 k-points, spin-polarised): 21 s on 16 vCPUs (Intel Xeon).", "Together these used 63 vCPU-minutes."]}}